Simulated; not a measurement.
{"formula": "WMoTe2Se2", "space_group": "P-6m2", "property": "relaxed structure and formation energy", "method": {"name": "r²SCAN+rVV10", "program": "our DFT code", "known_error": "On layered crystals in our tests, it missed measured formation enthalpies by 0.08 eV per atom and volumes by 1.9% on average. Its competing phases and elements may have used any of our builds. Put on one zero, their energies agreed within 0.13 meV per atom in nine of ten, but about one magnetic run in fifty ended in another state."}, "notes": ["A learned potential took the relaxation's first steps, and DFT finished it. No distortion of lower symmetry was looked for, except any that an order of spins or orbitals brings, so the crystal may be unstable against one.", "The values with spin–orbit coupling rest on a further run, with no atom moved. All the others leave it out. In our tests on six compounds, our DFT code and VASP differed by 0.01 eV per atom on average in the coupling's effect on the formation energy.", "The hull is built from a list of measured and predicted phases of these elements, in the same method. Most of those were relaxed by a learned potential and then loosely by DFT, which in a few left the potential's cell as it was.", "In our tests the cohesive energies of 22 transition metals missed by 0.4 eV per atom on average, and a compound carries its elements' errors in proportion.", "Through its 6 Te, W shares edges with 6 W. Through its 6 Se, Mo shares edges with 6 Mo.", "The formation energy is relative to bcc W, bcc Mo, trigonal Te and trigonal Se.", "Its two gaps alone don't show whether spin–orbit coupling has inverted the bands.", "With spin–orbit coupling a gap in r²SCAN+rVV10 is usually too narrow, unless the bands are inverted, so it needn't be nearer the real one than the gap without."], "caution": "Some of these results are doubtful; see the notes after them.", "structure": {"cell": {"a": 3.419, "c": 13.643}, "sites": [["W", "1a", 0, 0, 0], ["Mo", "1d", "1/3", "2/3", 0.5], ["Te", "2h", "1/3", "2/3", 0.1354], ["Se", "2g", 0, 0, 0.3811]], "relaxed_in": "r²SCAN+rVV10", "before_relaxation": {"source": "a calculated one from the Alexandria database", "space_group": "P-6m2", "cell": {"a": 3.439, "c": 14.518}, "sites": [["W", "1a", 0, 0, 0], ["Mo", "1d", "1/3", "2/3", 0.5], ["Te", "2h", "1/3", "2/3", 0.1285], ["Se", "2g", 0, 0, 0.3874]]}}, "values": {"formation_energy_eV_per_atom": -0.389, "energy_above_hull_meV_per_atom": 71, "cohesive_energy_eV_per_atom": 4.52, "band_gap_eV": 0.39, "gap_is_direct": true, "least_direct_gap_eV": 0.39, "density_g_per_cm3": 8.33, "volume_Å3_per_atom": 23.02, "magnetic_order": "none", "formation_energy_with_spin_orbit_eV_per_atom": -0.373, "band_gap_with_spin_orbit_eV": 0.15, "least_direct_gap_with_spin_orbit_eV": 0.15, "dimensions_of_bonding": 2, "is_polar": false, "nearest_neighbours_Å": {"Mo–Se": 2.55, "W–Te": 2.7}, "neighbours": {"W": "6 Te at 2.70 Å and 6 W at 3.42 Å [WTe₆ trigonal prism]", "Mo": "6 Se at 2.55 Å [MoSe₆ trigonal prism]", "Te": "3 W at 2.70 Å", "Se": "3 Mo at 2.55 Å"}, "shortest_distances_of_other_pairs_Å": {"Mo–Mo": 3.42}, "lowest_mixture_of_other_formulas": [{"formula": "MoTe2", "space_group": "P6_3/mmc", "share_of_atoms": 0.5, "formation_energy_eV_per_atom": -0.306, "structure_is_from": "the Materials Project"}, {"formula": "WSe2", "space_group": "P6_3/mmc", "share_of_atoms": 0.5, "formation_energy_eV_per_atom": -0.614, "structure_is_from": "the Materials Project"}], "energy_above_that_mixture_meV_per_atom": 71}, "notes_on_the_results": {"notes": ["With a gap as narrow as this crystal's, r²SCAN+rVV10 can put the wrong valley lowest, as it does in Ge.", "The strongest bonds, judged by their lengths, form layers, and the shortest contact between those is Te–Se at 3.89 Å.", "Another structure of this formula, one from the Materials Project in space group P-3m1, lies 37 meV per atom below the crystal. That structure has a formation energy of −0.425 eV per atom and 23.0 Å³ per atom, and is listed with 12 atoms in its primitive cell. On its own mesh of k-points, that structure's gap is 0.7 eV in r²SCAN+rVV10 (a full calculation, which looks between those k-points, may find it up to 1 eV narrower, or closed).", "No moments survive from a start with parallel spins.", "The band gap is direct, at K.", "In r²SCAN+rVV10, a gap as narrow as this crystal's is often half the real one, or less."]}, "run_times": {"relaxation_and_ground_state": ["The learned potential PET-MAD, first guess at the structure, which DFT may not use (6 atoms): 14 s on 4 vCPUs (Intel Xeon).", "Our DFT code, r²SCAN+rVV10 single point, 5 runs (6 atoms): from 9 s (128 k-points) to 20 s (98 k-points, spin-polarised) on 4 vCPUs (Intel Xeon), summing to 71 s.", "Our DFT code, r²SCAN+rVV10 relaxation, 3 runs (6 atoms): from 15 s (243 k-points, 3 steps) to 27 s (162 k-points, 7 steps) on 4 vCPUs (Intel Xeon), summing to 61 s.", "Our DFT code, r²SCAN+rVV10 single point with band energies, 2 runs (6 atoms, 243 k-points): 10 s (bands at 9 k-points) and 24 s (bands at 97 k-points) on 4 vCPUs (Intel Xeon).", "Our DFT code, r²SCAN+rVV10+SOC single point with band energies (6 atoms, 128 k-points, bands at 8 k-points): 24 s on 4 vCPUs (Intel Xeon).", "Our DFT code, r²SCAN+rVV10+SOC single point with band energies (6 atoms, 128 k-points, with a search for the band edges over many further k-points): 11 s on 16 vCPUs (Intel Xeon).", "Together these used 17 vCPU-minutes."]}}